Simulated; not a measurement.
{"material": "amorphous SiO₂/largely crystalline HfO₂ with an oxide layer of 50% Ag and 50% Y, at 10.9×10¹⁴ cations/cm²", "family": "thinner and thicker dipole layers between amorphous silica and largely crystalline hafnia", "design": {"dopant": "Ag", "codopant": "Y", "share": 50, "cations": 12}, "added_cations_1e14_per_cm2": {"Ag": 5.44, "Y": 5.44}, "method": "Learned potentials made this structure. NEP89 quenched the two films, and PET-MAD relaxed them, and then, with every mass set to 25 u, melted the middle of the stack at 5000 K, held it at 3200 K for 4.5 ps, cooled it to 1400 K in 9 ps and then to 100 K, and relaxed it. r²SCAN at 500 eV (PAW, Γ point, dipole correction) then relaxed it for up to 12 steps, towards 0.12 eV/Å. Atoms tagged 0 stayed where the potentials put them, and those tagged 2 moved as one body. The undoped stacks' and crystalline oxides' values were calculated beforehand in the DFT code, with the same PAW files. A threshold shift is the vacuum step of a blank, which is the same stack with a layer of HfO₂, less this stack's. The blank's layer has as many cations as this one. What HSE06 adds to the blank is taken from a blank with eight. No cell was tested for whether bonds still join the silica to the hafnia.", "check_against_measurements": "At this dose the method failed its check. With La, Al and Y, mean shifts from the blank were 0.37 V off, where predicting no shift gives 0.29, though the three came out in the measured order. From the stack with no layer, which wasn't the check's zero, they were 0.20 V off. The measured values were interpolated or scaled from other doses, and the other elements and quantities are unchecked at this one. No measured shift was compared for Ag. Measured with Y alone, in other stacks: −0.14 V for 0.1 nm of its oxide, and −0.22 V for 0.7 nm (Zheng et al., IEEE Transactions on Electron Devices, 2022).", "limits": "There is no silicon channel, gate metal or fixed charge, and the layer was put at the interface by hand. The potentials have no explicit long-range electrostatics. PET-MAD's energies favour large dipoles more than r²SCAN's do, so it probably exaggerates differences between layers. The slab's free faces can set its gap. The melt's height is fixed by an assumed volume for each oxide, which the added thickness mostly repeats.", "note": "This is one small glass. Its step scatters from glass to glass by 0.6 to 1.2 V, depending on the layer, so only the mean of many is a prediction. A state's shares are as the DFT code divides it among the atoms, and another division would give other shares.", "zero_of_the_shifts": "The blank only adds HfO₂ to HfO₂, which should shift nothing, yet its vacuum step lies 0.41 ± 0.05 V from that of the stack with no layer, for an unknown cause. So the zero of these shifts is unsure by about that much, and those from the blank were mostly more negative than the measured ones.", "threshold_shift_of_all_cells_V": {"mean": -1.019, "standard_error": 0.088, "cells": 117, "mean_from_the_stack_with_no_layer": -0.579}, "r2SCAN": {"vacuum_step_hafnia_less_silica_eV": 0.738, "slab_gap_eV": 1.922, "highest_filled_state_shares": {"O": 0.44, "Si": 0.0, "Hf": 0.01, "Ag": 0.52, "Y": 0.02}, "lowest_empty_state_shares": {"O": 0.52, "Si": 0.1, "Hf": 0.0, "Ag": 0.38, "Y": 0.01}, "threshold_shift_V": -0.832, "largest_force_left_eV_per_angstrom": 0.078, "dopants": {"Ag": {"effective_coordination_number": 3.65, "oxygen_bond_angstrom": 2.339, "share_of_its_oxygens_on_Si": 0.5, "share_of_its_oxygens_on_Hf": 0.3}, "Y": {"effective_coordination_number": 4.9, "oxygen_bond_angstrom": 2.233, "share_of_its_oxygens_on_Si": 0.2, "share_of_its_oxygens_on_Hf": 0.5}}, "Si_O_Si_bridges": 46, "oxygens_on_one_Si": 4, "O_O_bonds": 0}, "HSE06_on_that_structure": {"vacuum_step_hafnia_less_silica_eV": 0.737, "slab_gap_eV": 2.991}, "structure_from_the_learned_potentials": {"cell_angstrom": [10.5, 10.5, 30.0], "elements": "O O O O Si O O Si O O O Si O O Si O O Si O O O O O O O O O O Si O Si O Si O O Si O Si O O O O Si O Si O O Si O O Si Si Si O O Si O O O O O Si Si O Si Si O Si Si Si O O O O O O O O O O O Hf Hf O Hf Hf O O O O O O O O O O O O O Hf O Hf O Hf O O O Hf O O O O Hf O O O O O Hf O Hf O Hf Hf Hf Hf Hf Hf Hf Hf O O O Hf Hf O O Hf O O O Hf O Hf O Ag Y O O Ag Ag Ag Ag O O Y O O Y O O O O Y Ag Y O Y", "tags": "101111010100111100110011010010011000100010010101010101110000000101001001112111112221212111222121222222121211122211112212112111112122122222221112111111111111111111111111", "positions_angstrom": [[1.462, 2.031, 9.762], [8.316, 8.392, 5.382], [2.978, 3.986, 10.817], [0.662, 0.124, 12.234], [1.12, 1.568, 12.835], [0.006, 6.282, 12.544], [6.318, 6.711, 5.204], [2.815, 2.383, 10.621], [1.421, 1.264, 5.458], [6.344, 0.54, 10.285], [6.534, 1.057, 5.882], [5.37, 5.598, 5.895], [4.348, 9.327, 10.28], [4.642, 5.227, 9.446], [8.376, 8.685, 11.386], [0.079, 2.701, 12.234], [9.181, 1.003, 5.524], [1.27, 0.757, 8.754], [7.742, 9.924, 12.176], [8.195, 1.947, 11.484], [0.269, 9.429, 5.658], [5.67, 9.144, 5.69], [8.603, 4.51, 12.099], [3.157, 7.398, 9.035], [2.613, 5.385, 7.498], [3.907, 6.682, 11.392], [7.86, 4.992, 8.06], [8.038, 2.604, 7.24], [4.217, 5.062, 11.046], [3.978, 0.631, 5.658], [2.709, 4.539, 6.114], [9.206, 6.114, 10.072], [3.406, 7.998, 10.539], [3.137, 3.019, 6.412], [5.168, 0.045, 7.956], [8.206, 8.943, 8.282], [1.074, 9.944, 9.629], [0.126, 0.5, 6.041], [1.202, 4.577, 5.522], [2.591, 0.856, 7.828], [2.617, 1.765, 12.121], [9.595, 8.329, 7.704], [6.825, 8.054, 5.965], [3.338, 9.163, 14.249], [2.78, 1.459, 6.327], [4.029, 1.527, 9.961], [8.992, 4.563, 5.72], [9.161, 6.035, 11.759], [10.44, 6.802, 5.73], [6.01, 1.346, 12.864], [10.389, 5.257, 6.203], [0.845, 9.459, 11.158], [3.793, 6.082, 8.339], [9.972, 8.658, 11.258], [9.456, 3.594, 9.823], [7.024, 0.854, 11.737], [3.939, 5.173, 5.226], [8.042, 10.459, 7.717], [7.034, 8.044, 7.594], [0.086, 0.824, 7.653], [4.993, 6.322, 7.296], [9.786, 8.22, 6.088], [7.77, 4.099, 6.71], [7.871, 8.76, 9.833], [9.235, 4.966, 8.929], [4.935, 0.22, 9.573], [6.305, 4.276, 6.052], [5.329, 0.082, 6.333], [9.24, 3.159, 11.396], [7.97, 1.132, 6.605], [10.423, 5.112, 7.837], [2.111, 8.482, 11.387], [4.031, 3.528, 17.423], [7.14, 7.111, 20.974], [5.72, 7.084, 24.742], [1.796, 7.114, 20.787], [7.076, 3.642, 20.646], [4.622, 5.41, 19.254], [4.561, 0.095, 21.154], [4.118, 2.657, 14.734], [8.483, 1.832, 22.98], [1.763, 8.829, 24.368], [4.349, 0.081, 23.269], [4.706, 1.694, 19.129], [9.596, 3.583, 23.269], [6.086, 5.374, 20.649], [5.761, 5.327, 22.786], [3.723, 7.042, 17.396], [7.327, 1.679, 18.717], [7.311, 8.827, 19.033], [8.162, 7.079, 24.794], [2.91, 0.08, 24.793], [3.234, 5.331, 22.981], [2.095, 5.04, 19.416], [0.469, 7.082, 24.74], [9.781, 7.131, 21.136], [5.72, 3.58, 24.744], [0.512, 8.829, 22.783], [2.91, 3.58, 24.796], [1.762, 5.33, 24.368], [8.161, 0.08, 24.793], [7.015, 8.829, 24.37], [6.571, 3.612, 16.157], [1.763, 1.828, 24.369], [1.999, 8.929, 18.978], [0.511, 5.331, 22.782], [9.728, 0.015, 21.114], [0.684, 8.805, 20.684], [4.589, 7.176, 21.082], [3.233, 1.832, 22.98], [8.485, 8.83, 22.979], [8.482, 5.331, 22.978], [0.453, 9.848, 17.544], [10.366, 1.018, 18.89], [4.479, 9.001, 19.151], [1.46, 1.481, 14.372], [8.161, 3.582, 24.796], [5.761, 1.822, 22.786], [3.343, 7.135, 19.419], [0.51, 1.821, 22.784], [3.516, 3.621, 19.373], [7.096, 0.135, 20.795], [7.013, 1.828, 24.37], [5.944, 8.919, 20.629], [3.2, 0.186, 19.538], [0.484, 5.417, 20.566], [0.503, 1.661, 20.668], [8.458, 7.147, 19.438], [4.348, 3.582, 23.273], [6.096, 1.872, 20.64], [2.91, 7.08, 24.794], [5.761, 8.828, 22.786], [4.559, 3.557, 21.124], [9.599, 0.081, 23.267], [7.013, 5.33, 24.371], [3.233, 8.83, 22.979], [0.47, 3.582, 24.738], [4.348, 7.082, 23.27], [5.72, 0.081, 24.742], [0.469, 0.081, 24.74], [10.246, 3.538, 21.054], [8.486, 0.058, 19.096], [9.75, 5.596, 19.046], [9.599, 7.081, 23.267], [1.818, 0.008, 20.983], [4.315, 7.335, 14.253], [5.782, 3.837, 14.066], [1.231, 8.612, 16.234], [1.183, 4.282, 15.941], [8.451, 3.73, 18.602], [1.655, 6.311, 16.503], [0.563, 5.13, 14.196], [1.336, 7.848, 14.021], [2.211, 2.159, 19.74], [7.056, 5.861, 18.691], [3.43, 9.11, 16.52], [7.998, 7.215, 11.993], [9.94, 8.71, 19.046], [2.374, 2.604, 16.083], [5.304, 5.698, 14.936], [2.321, 0.484, 17.452], [9.069, 10.235, 17.153], [5.327, 4.518, 11.994], [4.183, 0.644, 13.921], [6.586, 6.534, 9.721], [5.737, 1.888, 17.09], [4.856, 0.244, 15.971], [5.452, 5.384, 17.076]]}, "structure_after_r2SCAN": {"cell_angstrom": [10.5, 10.5, 30.0], "elements": "O O O O Si O O Si O O O Si O O Si O O Si O O O O O O O O O O Si O Si O Si O O Si O Si O O O O Si O Si O O Si O O Si Si Si O O Si O O O O O Si Si O Si Si O Si Si Si O O O O O O O O O O O Hf Hf O Hf Hf O O O O O O O O O O O O O Hf O Hf O Hf O O O Hf O O O O Hf O O O O O Hf O Hf O Hf Hf Hf Hf Hf Hf Hf Hf O O O Hf Hf O O Hf O O O Hf O Hf O Ag Y O O Ag Ag Ag Ag O O Y O O Y O O O O Y Ag Y O Y", "tags": "101111010100111100110011010010011000100010010101010101110000000101001001112111112221212111222121222222121211122211112212112111112122122222221112111111111111111111111111", "positions_angstrom": [[1.47, 2.054, 9.73], [8.316, 8.392, 5.382], [3.005, 3.979, 10.842], [0.641, 0.14, 12.218], [1.076, 1.597, 12.799], [0.064, 6.278, 12.451], [6.318, 6.711, 5.204], [2.814, 2.382, 10.614], [1.421, 1.264, 5.458], [6.354, 0.536, 10.267], [6.534, 1.057, 5.882], [5.37, 5.598, 5.895], [4.351, 9.329, 10.26], [4.624, 5.196, 9.41], [8.39, 8.695, 11.387], [0.067, 2.717, 12.149], [9.181, 1.003, 5.524], [1.27, 0.757, 8.754], [7.743, 9.931, 12.161], [8.182, 1.948, 11.452], [0.269, 9.429, 5.658], [5.67, 9.144, 5.69], [8.595, 4.53, 12.054], [3.167, 7.41, 9.011], [2.613, 5.385, 7.498], [3.914, 6.678, 11.344], [7.86, 4.992, 8.06], [8.038, 2.604, 7.24], [4.239, 5.065, 11.014], [3.978, 0.631, 5.658], [2.709, 4.539, 6.114], [9.211, 6.13, 10.045], [3.407, 8.004, 10.521], [3.137, 3.019, 6.412], [5.168, 0.045, 7.956], [8.206, 8.943, 8.282], [1.072, 9.955, 9.633], [0.126, 0.5, 6.041], [1.202, 4.577, 5.522], [2.591, 0.856, 7.828], [2.585, 1.761, 12.097], [9.595, 8.329, 7.704], [6.825, 8.054, 5.965], [3.128, 9.412, 14.183], [2.78, 1.459, 6.327], [4.028, 1.527, 9.949], [8.992, 4.563, 5.72], [9.191, 6.036, 11.731], [10.44, 6.802, 5.73], [5.981, 1.345, 12.828], [10.389, 5.257, 6.203], [0.854, 9.462, 11.168], [3.793, 6.082, 8.339], [9.982, 8.662, 11.252], [9.433, 3.589, 9.792], [7.015, 0.858, 11.733], [3.939, 5.173, 5.226], [8.042, 10.459, 7.717], [7.034, 8.044, 7.594], [0.086, 0.824, 7.653], [4.993, 6.322, 7.296], [9.786, 8.22, 6.088], [7.77, 4.099, 6.71], [7.888, 8.752, 9.831], [9.235, 4.966, 8.929], [4.941, 0.221, 9.575], [6.305, 4.276, 6.052], [5.329, 0.082, 6.333], [9.212, 3.167, 11.368], [7.97, 1.132, 6.605], [10.423, 5.112, 7.837], [2.116, 8.48, 11.364], [3.798, 3.874, 17.261], [6.827, 7.475, 20.79], [5.382, 7.456, 24.555], [1.474, 7.486, 20.616], [6.779, 4.006, 20.481], [4.344, 5.757, 19.093], [4.24, 0.45, 20.968], [4.043, 2.835, 14.669], [8.144, 2.205, 22.793], [1.424, 9.202, 24.182], [4.011, 0.453, 23.082], [4.405, 2.052, 18.968], [9.258, 3.955, 23.082], [5.796, 5.727, 20.493], [5.422, 5.7, 22.599], [3.386, 7.32, 17.245], [7.031, 2.031, 18.594], [7.001, 9.193, 18.857], [7.824, 7.451, 24.608], [2.572, 0.453, 24.606], [2.895, 5.703, 22.794], [1.819, 5.416, 19.265], [0.131, 7.455, 24.554], [9.455, 7.494, 20.94], [5.382, 3.952, 24.557], [0.174, 9.201, 22.596], [2.572, 3.952, 24.609], [1.424, 5.702, 24.181], [7.823, 0.452, 24.606], [6.676, 9.202, 24.183], [6.396, 3.945, 16.11], [1.424, 2.2, 24.182], [1.691, 9.308, 18.818], [0.172, 5.703, 22.595], [9.406, 0.397, 20.915], [0.368, 9.181, 20.512], [4.269, 7.543, 20.903], [2.895, 2.204, 22.793], [8.146, 9.202, 22.792], [8.144, 5.704, 22.792], [0.13, 10.222, 17.371], [10.072, 1.385, 18.706], [4.165, 9.347, 18.947], [1.35, 1.611, 14.34], [7.823, 3.954, 24.609], [5.422, 2.195, 22.6], [3.026, 7.456, 19.276], [0.172, 2.194, 22.598], [3.229, 3.979, 19.202], [6.776, 0.479, 20.635], [6.675, 2.201, 24.184], [5.62, 9.275, 20.446], [2.886, 0.552, 19.386], [0.171, 5.796, 20.37], [0.194, 2.046, 20.479], [8.148, 7.523, 19.248], [4.009, 3.954, 23.086], [5.798, 2.233, 20.483], [2.572, 7.452, 24.607], [5.423, 9.2, 22.599], [4.25, 3.911, 20.944], [9.261, 0.454, 23.08], [6.675, 5.702, 24.184], [2.895, 9.203, 22.792], [0.132, 3.955, 24.551], [4.01, 7.455, 23.083], [5.382, 0.454, 24.555], [0.131, 0.453, 24.554], [9.93, 3.922, 20.839], [8.185, 0.412, 18.956], [9.54, 6.065, 18.778], [9.26, 7.453, 23.08], [1.493, 0.389, 20.815], [4.096, 7.599, 14.179], [5.683, 4.074, 14.061], [0.918, 8.92, 16.121], [0.918, 4.443, 16.012], [8.231, 4.11, 18.316], [1.098, 6.556, 16.653], [0.478, 5.253, 14.219], [1.209, 7.93, 14.088], [1.902, 2.532, 19.547], [6.78, 6.21, 18.512], [3.139, 9.391, 16.484], [8.023, 7.213, 11.984], [9.624, 9.093, 18.87], [2.196, 2.824, 16.005], [5.068, 5.928, 14.761], [2.052, 0.834, 17.281], [8.751, 10.606, 16.982], [5.442, 4.574, 11.872], [4.138, 0.796, 13.922], [6.616, 6.425, 9.928], [5.485, 2.198, 16.982], [4.683, 0.442, 15.965], [5.173, 5.722, 16.946]]}, "run_times": ["melt and quench of 2 cells with the learned potential PET-MAD, 64 runs (168 atoms): 2,908 to 5,626 s each on 4 vCPUs (AMD EPYC, Intel Xeon).", "r²SCAN relaxation, 120 runs (168 atoms): 112 to 866 s each on 16 vCPUs (AMD EPYC, Intel Xeon).", "HSE06 single point, 4 runs (168 atoms): 666 to 1,757 s each on 16 vCPUs (AMD EPYC, Intel Xeon)."]}